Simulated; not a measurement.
{"formula": "Sr2PuRuO6", "space_group": "P2_1/c", "property": "Mössbauer parameters", "of": {"nucleus": "99Ru"}, "method": {"name": "r²SCAN", "program": "dft", "known_error": "In our tests its isomer shifts missed 11 measured ones by 0.06 mm/s on average, of a range of 1.9."}, "notes": ["The parameters are for atoms at rest. Velocities are for the γ ray of 89.4 keV. They are calculated without the U, on the structure and in the magnetic order that r²SCAN+U gave. The coupling is eQVzz, for the excited level's tabulated quadrupole moment Q of +231 mb (Stone, IAEA, INDC(NDS)-0833, 2021).", "The hyperfine field rests on the calculated magnetic order, leaves out its orbital and dipolar parts, which can be as large, and isn't given as a value. In our tests on two oxides, with parallel spins, it was 0.9 and 2.9 times the measured one.", "The isomer shift is against Ru metal, from the density at the nucleus by a straight line that is fitted to the measured shifts of 11 sites. Four of those are complex ions, which we calculated in salts of our own choice. We haven't compared this nucleus's calculated couplings with measured ones.", "Spin–orbit coupling is left out, which can move the gradients at and beside Pu. In our tests it moved some heavy elements' by next to nothing, and Bi's in Bi₂Se₃ by over half.", "The gradients are those of the magnetic state, whose order, uneven filling of the orbitals or slight distortion can give a site a gradient or an asymmetry that the structure's symmetry forbids.", "The gradient at Ru depends on how its open d shell is filled, which spin–orbit coupling, left out here, can change. In our tests on four salts of Fe with nearly degenerate d orbitals, the splittings were mostly 1.6 to 3 times too large.", "The remaining notes are on the crystal's structure and ground state.", "The magnetic orders were compared without spin–orbit coupling, which is strong on Ru, and can change which is lowest.", "r²SCAN+U can choose the wrong magnetic order, or give one to a crystal that really has none."], "caution": "The crystal's structure or ground state is in some doubt; see the notes after the results.", "values": {"sites": {"Ru": {"isomer_shift_mm_per_s": -0.29, "quadrupole_coupling_mm_per_s": 0.95, "Vzz_1e21_V_per_m2": 12.3, "asymmetry": 0.26, "Vzz_axis": "at 16° to its shortest bond (to O)", "contact_hyperfine_field_T": null}}}, "structure": {"cell": {"a": 5.785, "b": 5.826, "c": 10.056, "beta": 124.82}, "sites": [["Sr", "4e", 0.2584, 0.0366, 0.75], ["Pu", "2a", 0, 0, 0], ["Ru", "2d", 0.5, 0, 0.5], ["O", "4e", 0.1859, 0.0184, 0.2608], ["O", "4e", 0.2626, 0.7037, 0.0398], ["O", "4e", 0.3466, 0.2293, 0.0414]], "relaxed_in": "r²SCAN+U (U = 1 eV on Pu)", "starting_structure": "a calculated one from the Alexandria database"}, "ground_state": {"method": "r²SCAN+U", "program": "dft", "energy_above_hull_meV_per_atom": 38, "magnetic_order": "ferrimagnetic"}, "notes_on_the_results": {"notes": ["At Ru the calculation gives a contact hyperfine field of +33.7 T, counted as positive along the crystal's net spin moment.", "By Löwdin's projections, Ru's d orbitals hold 6.22 electrons, and dxy + dx²−y² − (dxz + dyz)/2 − dz² is +0.47, with z along the axis of Vzz. These counts move charge from anions to cations, so they compare only between sites with like neighbours, and to about 0.03 electron. A positive imbalance makes Vzz more positive, but uneven p orbitals, which aren't counted, often outweigh it.", "The remaining notes are on the crystal's structure and ground state.", "The ground state's moments on plutonium are the spins alone, without the orbital moments that spin–orbit coupling brings. The real moments on plutonium, and their order, may be quite different, or they may vanish.", "The electrons with a U may settle in several states, and this is the lowest that a search found in this cell.", "The crystal has moments on Ru, which has no U, and in our tests on such compounds so narrow a gap in r²SCAN+U was typically a seventh of HSE06's."]}, "run_times": {"this_property": ["r²SCAN single point (20 atoms, 36 k-points, spin-polarised): 75 s on 4 vCPUs (Intel Xeon).", "r²SCAN single point, 2 runs (20 atoms, 150 k-points, spin-polarised): 71 to 72 s each on 16 vCPUs (Intel Xeon).", "r²SCAN single point with electric field gradients (20 atoms, 150 k-points, spin-polarised): 45 s on 16 vCPUs (Intel Xeon).", "Together these used 55 vCPU-minutes."]}}